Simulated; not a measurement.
{"formula": "ScPt4Zn3", "space_group": "I4/mmm", "property": "optical response and colour of a metal", "method": {"name": "r²SCAN", "program": "dft", "known_error": "In our tests on 21 metals, its reflectance near 633 nm missed the measured one by 4 percentage points in the median, but by 19 to 28 in copper, TiN and AuAl₂, and in an earlier test by 38 in VN."}, "notes": ["The spectrum is that of independent particles, without local fields or spin–orbit coupling. The free electrons' damping isn't calculated, but taken as 0.1 eV. The transitions between bands are smeared by 0.1 eV, and their lifetimes, which would smooth peaks and dips, are left out.", "A reflectance is a flat surface's at normal incidence, and the colour is that of its mirror reflection in daylight. They and ε are means over polarisations. The film is free-standing and has that mean ε, and the sunlight is AM1.5G. The sphere is far smaller than the wavelength, and a value for a range is a mean over photon energy.", "The lowest plasmon is taken as the first energy at which ε₁ rises through zero with an ε₂ under 2, or under 5 if that zero is sharp. The strongest peak of energy loss can lie far higher. Over 8 eV ε₁ often grazes zero, so the plasmon can be many eV wide, and another zero could have counted. Its energy hasn't been tested against measurement."], "structure": {"cell": {"a": 4.064, "c": 14.406}, "sites": [["Sc", "2a", 0, 0, 0], ["Pt", "8g", 0, 0.5, 0.1297], ["Zn", "2b", 0, 0, 0.5], ["Zn", "4e", 0, 0, 0.2521]], "relaxed_in": "r²SCAN", "starting_structure": "a guess, made by putting other elements into another crystal's structure, and relaxing or resizing it with learned potentials"}, "values": {"unscreened_plasma_energy_of_free_electrons_eV": 4.5, "least_unscreened_plasma_energy_over_polarisations_eV": 4.37, "polarisation_of_plasmon_and_onset": "none, as they are those of the mean ε", "lowest_plasmon_eV": 12.86, "interband_onset_eV": null, "reflectance_percent": {"450 nm": 55, "550 nm": 57, "633 nm": 57, "650 nm": 58}, "permittivity_at_633_nm": {"ε1": -1.2, "ε2": 23}, "interband_ε2": {"0.5 eV": 31, "0.75 eV": 42, "1 eV": 39, "1.25 eV": 36, "1.5 eV": 33, "2 eV": 23, "3 eV": 17, "5 eV": 8.4}, "plasmonic_quality_−ε1/ε2_at_633_nm": 0.05, "colour_CIELAB": {"L*": 80, "a*": -1, "b*": 2, "C*": 3}, "sunlight_absorbed_by_an_opaque_piece_percent": 40, "daylight_through_a_10_nm_film_percent": 20, "width_of_hyperbolic_range_eV": 0.0, "absorption_of_a_small_sphere_in_water_um2_per_um3": {"400 to 700 nm": 13, "700 to 1350 nm": 4.0}, "mean_interband_ε2_from_800_to_2500_nm": 37}, "ground_state": {"method": "r²SCAN", "program": "dft", "energy_above_hull_meV_per_atom": 0, "magnetic_order": "none"}, "notes_on_the_results": {"notes": ["The free electrons' plasma energy is 4.50 eV (4.4 across c and 4.8 along c). The mean ε₁ first rises through zero at 0.65 eV, but with an ε₂ of 42 that is too damped to count as a plasmon. The lowest zero that is sharp, or has little loss, is the plasmon at 12.86 eV.", "Up to 8 eV, the mean ε₂ of the transitions between bands has a local peak of 45 at 0.8 eV. It is already over 1 at 0.3 eV, the lowest energy that is looked at, so no onset is given. A clear window, in which it stays under 1 just above the plasmon, is looked for only where the plasmon lies under 5 eV.", "At 633 nm, by axis, ε is 0.81 + 24i across c and −5.1 + 22i along c. Depending on the polarisation, it reflects 56% across c and 60% along c, a contrast of 4 points.", "The absorption of a small sphere of it in water has no strong, clear peak between 0.5 and 5 eV, but rises to 57 μm² per μm³ by 5 eV. The sphere's plasmon needs ε₁ near −3.5 and a small ε₂.", "From 0.98 eV to 2.69 eV, ε₁ is negative for one polarisation and positive for another, and that is the widest of several such stretches. But to count as hyperbolic it has to be larger in size than ε₂ in both, and no such range is 0.05 eV wide. Within that stretch it comes nearest at 1.42 eV, where ε is 11 + 28i across c and −18 + 49i along c."]}, "run_times": {"this_property": ["r²SCAN single point with independent-particle optics (8 atoms, 512 k-points, 123 bands, k·p interpolation between the k-points): 88 s on 4 vCPUs (AMD EPYC)."]}}